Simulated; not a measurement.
{"formula": "Rb2NaTcF6", "space_group": "I4/mmm", "property": "effective masses", "method": {"name": "r²SCAN without spin–orbit coupling or phonons, as the bare bands' conductivity masses, averaged over each edge's carriers at 300 K", "program": "The DFT code and BoltzTraP2 26.3.1"}, "notes": ["A carrier's mass is the harmonic mean over directions.", "The distance to the next band is the least at one k-point, among the states within 0.1 eV of the edge.", "The moments are held in their order, which a real crystal may have lost at 300 K. Another order, even of nearly the same energy, can halve or double a heavy mass.", "Values are capped at 50 mₑ. A heavier mass is only rough, and the interpolation's noise can make it far too light.", "The remaining notes are on the crystal's structure and ground state.", "r²SCAN can choose the wrong magnetic order, or give one to a crystal that really has none."], "caution": "Some of these results are doubtful; see the notes after them.", "values": {"electron_mass_mₑ": "over 50", "electron_masses_by_direction_mₑ": {"in the ab plane": "over 50", "along c": "over 50"}, "electron_density_of_states_mass_mₑ": "over 50", "distance_to_the_next_conduction_band_of_its_spin_eV": 0.0, "hole_mass_mₑ": 15, "hole_masses_by_direction_mₑ": {"in the ab plane": 9.7, "along c": "over 50"}, "hole_density_of_states_mass_mₑ": 11, "effective_density_of_valence_states_at_300_K_per_cm3": 9.2e+20, "distance_to_the_next_valence_band_of_its_spin_eV": 0.81}, "structure": {"cell": {"a": 6.08, "c": 8.439}, "sites": [["Rb", "4d", 0, 0.5, 0.25], ["Na", "2a", 0, 0, 0], ["Tc", "2b", 0, 0, 0.5], ["F", "4e", 0, 0, 0.2656], ["F", "8h", 0.2614, 0.2614, 0]], "relaxed_in": "r²SCAN", "starting_structure": "a calculated one from the Alexandria database"}, "ground_state": {"method": "r²SCAN", "program": "dft", "energy_above_hull_meV_per_atom": 49, "magnetic_order": "antiferromagnetic", "kind_of_order_is_decided_in_this_method": false}, "notes_on_the_results": {"notes": ["Electrons: 1000 mₑ in the ab plane and 1100 along c, with a harmonic mean of 1000. Their density-of-states mass, with all bands and valleys, is 55 mₑ. Two bands of one spin meet at the edge, to within 5 meV.", "Holes: 9.71 mₑ in the ab plane and over 100000 along c, with a harmonic mean of 14.6. Their density-of-states mass, with all bands and valleys, is 11.0 mₑ. At the edge's own wavevector, the next band of its spin lies 0.81 eV lower. Among the states within 0.1 eV of the edge, that vertical distance is no smaller.", "The gap of these bands, 0.88 eV, is well under HSE06's, 2.65, so their edges may be other states than the real ones, or have other shapes.", "The magnetic cell is twice as large as the crystal's primitive cell. That folds the bands, so the next band can be the same one, brought from another wavevector.", "The remaining notes are on the crystal's structure and ground state.", "The magnetic order is undecided, since the lowest states are too close to rank with confidence.", "The gap depends on the order: in r²SCAN and on the same k-points, another state, with a net moment of 2.0 μB per formula unit, has a gap that is 0.08 eV narrower.", "Without a U, the gap in r²SCAN of a compound with moments on an open d shell can be several times too narrow."], "on_the_method": {"known_error": "We have no test on magnets or on bands as narrow as its electrons' and holes', whose masses depend strongly on the functional, and whose real carriers often hop as small polarons."}}, "run_times": {"this_property": ["r²SCAN single point with band energies, 5 runs (20 atoms, 108 k-points, spin-polarised): from 17 s (bands at 2 k-points) to 70 s (bands at 320 k-points) on 16 vCPUs (Intel Xeon), summing to 3.5 min.", "BoltzTraP2, band interpolation and Boltzmann transport (20 atoms, 6 bands, 35 irreducible k-points): 4 s on 4 vCPUs (AMD EPYC).", "Together these used 55 vCPU-minutes."]}}